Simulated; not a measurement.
{"formula": "Ru4Al13", "space_group": "C2/m", "property": "Mössbauer parameters", "of": {"nucleus": "99Ru"}, "method": {"name": "r²SCAN", "program": "dft", "known_error": "In our tests its isomer shifts missed 11 measured ones by 0.06 mm/s on average, of a range of 1.9."}, "notes": ["The parameters are for atoms at rest. Velocities are for the γ ray of 89.4 keV. The coupling is eQVzz, for the excited level's tabulated quadrupole moment Q of +231 mb (Stone, IAEA, INDC(NDS)-0833, 2021). A site's number counts its element's sites in the structure's order.", "The isomer shift is against Ru metal, from the density at the nucleus by a straight line that is fitted to the measured shifts of 11 sites. Four of those are complex ions, which we calculated in salts of our own choice. We haven't compared this nucleus's calculated couplings with measured ones.", "The remaining notes are on the crystal's structure and ground state.", "A crystal with this formula and space group has been made, but this one began from another, predicted structure, and needn't have the same arrangement of atoms."], "structure": {"cell": {"a": 17.539, "b": 4.177, "c": 7.837, "beta": 116.2}, "sites": [["Ru", "4i", 0.205, 0, 0.7082], ["Ru", "4i", 0.4896, 0, 0.192], ["Al", "2a", 0, 0, 0], ["Al", "4i", 0.0868, 0, 0.7947], ["Al", "4i", 0.0895, 0, 0.3657], ["Al", "4i", 0.2424, 0, 0.3827], ["Al", "4i", 0.2966, 0, 0.0812], ["Al", "4i", 0.3701, 0, 0.839], ["Al", "4i", 0.4149, 0, 0.4334]], "relaxed_in": "r²SCAN", "starting_structure": "a guess, made by putting other elements into another crystal's structure, and relaxing or resizing it with learned potentials"}, "values": {"sites": {"Ru1": {"isomer_shift_mm_per_s": -0.26, "quadrupole_coupling_mm_per_s": 0.16, "Vzz_1e21_V_per_m2": 2.01, "asymmetry": 0.52, "Vzz_axis": "at 52° to its shortest bond (to Al)"}, "Ru2": {"isomer_shift_mm_per_s": -0.3, "quadrupole_coupling_mm_per_s": 0.23, "Vzz_1e21_V_per_m2": 2.93, "asymmetry": 0.34, "Vzz_axis": "along c"}}, "mean_isomer_shift_mm_per_s": -0.28}, "ground_state": {"method": "r²SCAN", "program": "dft", "energy_above_hull_meV_per_atom": 0, "magnetic_order": "none"}, "notes_on_the_results": {"notes": ["By Löwdin's projections, Ru1's d orbitals hold 7.71 electrons, and dxy + dx²−y² − (dxz + dyz)/2 − dz² is +0.08, with z along the axis of Vzz; Ru2's d orbitals hold 7.69 electrons, and dxy + dx²−y² − (dxz + dyz)/2 − dz² is +0.06, with z along the axis of Vzz. These counts move charge from anions to cations, so they compare only between sites with like neighbours, and to about 0.03 electron. A positive imbalance makes Vzz more positive, but uneven p orbitals, which aren't counted, often outweigh it."]}, "run_times": {"this_property": ["r²SCAN single point with electric field gradients, 2 runs (17 atoms): 11 s (384 k-points) and 18 s (768 k-points) on 16 vCPUs (AMD EPYC).", "r²SCAN single point (17 atoms, 384 k-points): 14 s on 16 vCPUs (AMD EPYC).", "Together these used 11 vCPU-minutes."]}}